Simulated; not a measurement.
{"series": "Monolayers with Ni on the site of a cation beside a vacancy on the site of an anion", "what_changes": "the host", "about": "These values are gathered from the members' own records, and the series may have further members that aren't given here. A pair of members is compared in the methods that have both. The methods disagree on it if two put it in opposite orders, each by more than any stated margin, and it's otherwise too close to tell if one is within that margin. Signs are counted likewise. A percentage is null where the mean size is within the margin. Agreement between methods doesn't show that they're right.", "quantities": [{"quantity": "the neutral defect's formation energy, with every element from its own phase, in eV", "methods_and_checks": ["Plane-wave DFT, of single defects or pairs in free-standing monolayers, in cells of 72 to 252 sites at Γ, with no spin–orbit coupling. Each charge's lowest shape and spin was searched for, and charged cells are corrected to a lone defect. HSE06, r²SCAN+rVV10 and rev-vdW-DF2 are relaxed on their own lattices. The screened hybrid, whose exact exchange follows the sheet's screening, is a single point on HSE06's structure. X_Y is X on a site of Y, v a vacancy, ad an adatom and i an interstitial. The levels missed their lab check, by about 15% of the gap against 12 that were measured on substrates, and ordered those no better than chance. HSE06's type of doping was right in 24 of 26 cases. No formation energy was checked against a measurement."], "members": [{"member": "Ni_Mo–v_S in MoS₂", "note": "Its reservoir is a metal that HSE06 suits poorly.", "HSE06": 5.72, "r²SCAN+rVV10": 5.56, "rev-vdW-DF2": 5.49}, {"member": "Ni_W–v_S in WS₂", "note": "Its reservoir is a metal that HSE06 suits poorly.", "HSE06": 5.94, "r²SCAN+rVV10": 5.74, "rev-vdW-DF2": 5.64}, {"member": "Ni_W–v_Se in WSe₂", "note": "Its reservoir is a metal that HSE06 suits poorly.", "HSE06": 4.94, "r²SCAN+rVV10": 4.73, "rev-vdW-DF2": 4.54}, {"member": "Ni_Mo–v_Se in MoSe₂", "note": "Its reservoir is a metal that HSE06 suits poorly.", "HSE06": 4.97, "r²SCAN+rVV10": 4.84, "rev-vdW-DF2": 4.65}, {"member": "Ni_Mo–v_Te in MoTe₂", "note": "Its reservoir is a metal that HSE06 suits poorly.", "HSE06": 3.08, "r²SCAN+rVV10": 3.0, "rev-vdW-DF2": 3.03}, {"member": "Ni_Hf–v_S in HfS₂", "note": "Its reservoir is a metal that HSE06 suits poorly.", "HSE06": 5.86, "r²SCAN+rVV10": 6.65, "rev-vdW-DF2": 6.5}, {"member": "Ni_Pt–v_Se in PtSe₂", "note": "Its reservoir is a metal that HSE06 suits poorly.", "HSE06": 2.4, "r²SCAN+rVV10": 2.32, "rev-vdW-DF2": 2.09}, {"member": "Ni_Pt–v_S in PtS₂", "note": "Its reservoir is a metal that HSE06 suits poorly.", "HSE06": 2.32, "r²SCAN+rVV10": 2.24, "rev-vdW-DF2": 2.06}, {"member": "Ni_Pd–v_Se in PdSe₂", "note": "Its reservoir is a metal that HSE06 suits poorly. At the charge 0, r²SCAN+rVV10 has another shape or spin than HSE06, and rev-vdW-DF2 starts from that.", "HSE06": 2.62, "r²SCAN+rVV10": 2.41, "rev-vdW-DF2": 2.21}], "agreement": {"margin": 0.1, "all methods": {"on_each_member's_sign": {"agree": 9, "disagree": 0}, "on_each_pair's_order": {"agree": 32, "disagree": 0, "too_close_to_tell": 4}}, "r²SCAN+rVV10 against HSE06": {"on_each_member's_sign": {"agree": 9, "disagree": 0}, "on_each_pair's_order": {"agree": 32, "disagree": 0, "too_close_to_tell": 4}, "mean_difference": -0.04, "mean_absolute_difference_as_percent_of_the_mean_size": 5.1, "mean_absolute_difference_in_changes_between_members_as_percent_of_their_mean_size": 14.3}, "rev-vdW-DF2 against HSE06": {"on_each_member's_sign": {"agree": 9, "disagree": 0}, "on_each_pair's_order": {"agree": 33, "disagree": 0, "too_close_to_tell": 3}, "mean_difference": -0.182, "mean_absolute_difference_as_percent_of_the_mean_size": 7.7, "mean_absolute_difference_in_changes_between_members_as_percent_of_their_mean_size": 16.6}}}, {"quantity": "the (+1/0) level, in eV above the middle of each method's own gap", "methods_and_checks": ["Plane-wave DFT, of single defects or pairs in free-standing monolayers, in cells of 72 to 252 sites at Γ, with no spin–orbit coupling. Each charge's lowest shape and spin was searched for, and charged cells are corrected to a lone defect. HSE06, r²SCAN+rVV10 and rev-vdW-DF2 are relaxed on their own lattices. The screened hybrid, whose exact exchange follows the sheet's screening, is a single point on HSE06's structure. X_Y is X on a site of Y, v a vacancy, ad an adatom and i an interstitial. The levels missed their lab check, by about 15% of the gap against 12 that were measured on substrates, and ordered those no better than chance. HSE06's type of doping was right in 24 of 26 cases. No formation energy was checked against a measurement."], "members": [{"member": "Ni_Mo–v_S in MoS₂", "note": "HSE06's gap is 2.22 eV.", "HSE06": -0.76, "screened hybrid": -0.71, "r²SCAN+rVV10": -0.71, "rev-vdW-DF2": -0.71}, {"member": "Ni_W–v_S in WS₂", "note": "HSE06's gap is 2.36 eV.", "HSE06": -0.84, "screened hybrid": -0.79, "r²SCAN+rVV10": -0.77, "rev-vdW-DF2": -0.79}, {"member": "Ni_W–v_Se in WSe₂", "note": "HSE06's gap is 2.08 eV.", "HSE06": -0.77, "screened hybrid": -0.72, "r²SCAN+rVV10": -0.7, "rev-vdW-DF2": -0.72}, {"member": "Ni_Mo–v_Se in MoSe₂", "note": "HSE06's gap is 1.98 eV.", "HSE06": -0.69, "screened hybrid": -0.63, "r²SCAN+rVV10": -0.62, "rev-vdW-DF2": -0.65}, {"member": "Ni_Mo–v_Te in MoTe₂", "note": "HSE06's gap is 1.57 eV.", "HSE06": -0.54, "screened hybrid": -0.46, "r²SCAN+rVV10": -0.47, "rev-vdW-DF2": -0.51}, {"member": "Ni_Hf–v_S in HfS₂", "note": "HSE06's gap is 2.18 eV.", "HSE06": -0.71, "screened hybrid": -0.66, "r²SCAN+rVV10": -0.41, "rev-vdW-DF2": -0.11}, {"member": "Ni_Pt–v_Se in PtSe₂", "note": "HSE06's gap is 1.98 eV.", "HSE06": -0.71, "screened hybrid": -0.7, "r²SCAN+rVV10": -0.72, "rev-vdW-DF2": -0.66}, {"member": "Ni_Pt–v_S in PtS₂", "note": "HSE06's gap is 2.69 eV.", "HSE06": -0.86, "screened hybrid": -0.88, "r²SCAN+rVV10": -0.83, "rev-vdW-DF2": -0.82}, {"member": "Ni_Pd–v_Se in PdSe₂", "note": "HSE06's gap is 2.21 eV. At the charge +1, r²SCAN+rVV10 has another shape or spin than HSE06, and rev-vdW-DF2 starts from that. At the charge 0, r²SCAN+rVV10 has another shape or spin than HSE06, and rev-vdW-DF2 starts from that. At the charge +1 the same atoms were 0.3 eV lower as another defect, in r²SCAN+rVV10's rough search, which isn't counted.", "HSE06": -1.13, "screened hybrid": -1.09, "r²SCAN+rVV10": -1.21, "rev-vdW-DF2": -1.1}], "agreement": {"margin": 0.1, "all methods": {"on_each_member's_sign": {"agree": 9, "disagree": 0}, "on_each_pair's_order": {"agree": 19, "disagree": 1, "too_close_to_tell": 16}}, "screened hybrid against HSE06": {"on_each_member's_sign": {"agree": 9, "disagree": 0}, "on_each_pair's_order": {"agree": 20, "disagree": 0, "too_close_to_tell": 16}, "mean_difference": 0.0411, "mean_absolute_difference_as_percent_of_the_mean_size": 5.8, "mean_absolute_difference_in_changes_between_members_as_percent_of_their_mean_size": 17.9}, "r²SCAN+rVV10 against HSE06": {"on_each_member's_sign": {"agree": 9, "disagree": 0}, "on_each_pair's_order": {"agree": 19, "disagree": 0, "too_close_to_tell": 17}, "mean_difference": 0.0633, "mean_absolute_difference_as_percent_of_the_mean_size": 10.7, "mean_absolute_difference_in_changes_between_members_as_percent_of_their_mean_size": 58.3}, "rev-vdW-DF2 against HSE06": {"on_each_member's_sign": {"agree": 9, "disagree": 0}, "on_each_pair's_order": {"agree": 20, "disagree": 1, "too_close_to_tell": 15}, "mean_difference": 0.104, "mean_absolute_difference_as_percent_of_the_mean_size": 13.4, "mean_absolute_difference_in_changes_between_members_as_percent_of_their_mean_size": 74.3}}}, {"quantity": "the (0/-1) level, in eV above the middle of each method's own gap", "methods_and_checks": ["Plane-wave DFT, of single defects or pairs in free-standing monolayers, in cells of 72 to 252 sites at Γ, with no spin–orbit coupling. Each charge's lowest shape and spin was searched for, and charged cells are corrected to a lone defect. HSE06, r²SCAN+rVV10 and rev-vdW-DF2 are relaxed on their own lattices. The screened hybrid, whose exact exchange follows the sheet's screening, is a single point on HSE06's structure. X_Y is X on a site of Y, v a vacancy, ad an adatom and i an interstitial. The levels missed their lab check, by about 15% of the gap against 12 that were measured on substrates, and ordered those no better than chance. HSE06's type of doping was right in 24 of 26 cases. No formation energy was checked against a measurement."], "members": [{"member": "Ni_Mo–v_S in MoS₂", "note": "HSE06's gap is 2.22 eV.", "HSE06": 0.46, "screened hybrid": 0.51, "r²SCAN+rVV10": 0.49, "rev-vdW-DF2": 0.52}, {"member": "Ni_W–v_S in WS₂", "note": "HSE06's gap is 2.36 eV.", "HSE06": 0.39, "screened hybrid": 0.44, "r²SCAN+rVV10": 0.45, "rev-vdW-DF2": 0.46}, {"member": "Ni_W–v_Se in WSe₂", "note": "HSE06's gap is 2.08 eV. At the charge -1, r²SCAN+rVV10 has another shape or spin than HSE06, and rev-vdW-DF2 starts from that.", "HSE06": 0.28, "screened hybrid": 0.32, "r²SCAN+rVV10": 0.27, "rev-vdW-DF2": 0.39}, {"member": "Ni_Mo–v_Se in MoSe₂", "note": "HSE06's gap is 1.98 eV. At the charge -1, r²SCAN+rVV10 has another shape or spin than HSE06, and rev-vdW-DF2 starts from that.", "HSE06": 0.31, "screened hybrid": 0.38, "r²SCAN+rVV10": 0.28, "rev-vdW-DF2": 0.42}, {"member": "Ni_Mo–v_Te in MoTe₂", "note": "HSE06's gap is 1.57 eV.", "HSE06": 0.0, "screened hybrid": 0.09, "r²SCAN+rVV10": 0.1, "rev-vdW-DF2": 0.07}, {"member": "Ni_Hf–v_S in HfS₂", "note": "HSE06's gap is 2.18 eV. At the charge -1, r²SCAN+rVV10 has another shape or spin than HSE06, and rev-vdW-DF2 starts from that.", "HSE06": 1.18, "screened hybrid": 1.2, "r²SCAN+rVV10": 0.95, "rev-vdW-DF2": 0.54}, {"member": "Ni_Pt–v_Se in PtSe₂", "note": "HSE06's gap is 1.98 eV.", "HSE06": 0.24, "screened hybrid": 0.32, "r²SCAN+rVV10": 0.38, "rev-vdW-DF2": 0.51}, {"member": "Ni_Pt–v_S in PtS₂", "note": "HSE06's gap is 2.69 eV.", "HSE06": 0.32, "screened hybrid": 0.35, "r²SCAN+rVV10": 0.42, "rev-vdW-DF2": 0.56}, {"member": "Ni_Pd–v_Se in PdSe₂", "note": "HSE06's gap is 2.21 eV. At the charge 0, r²SCAN+rVV10 has another shape or spin than HSE06, and rev-vdW-DF2 starts from that.", "HSE06": 0.29, "screened hybrid": 0.23, "r²SCAN+rVV10": 0.45, "rev-vdW-DF2": 0.52}], "agreement": {"margin": 0.1, "all methods": {"on_each_member's_sign": {"agree": 8, "disagree": 0, "too_close_to_tell": 1}, "on_each_pair's_order": {"agree": 11, "disagree": 1, "too_close_to_tell": 24}}, "screened hybrid against HSE06": {"on_each_member's_sign": {"agree": 8, "disagree": 0, "too_close_to_tell": 1}, "on_each_pair's_order": {"agree": 22, "disagree": 0, "too_close_to_tell": 14}, "mean_difference": 0.0411, "mean_absolute_difference_as_percent_of_the_mean_size": 14.1, "mean_absolute_difference_in_changes_between_members_as_percent_of_their_mean_size": 15.5}, "r²SCAN+rVV10 against HSE06": {"on_each_member's_sign": {"agree": 8, "disagree": 0, "too_close_to_tell": 1}, "on_each_pair's_order": {"agree": 19, "disagree": 0, "too_close_to_tell": 17}, "mean_difference": 0.0356, "mean_absolute_difference_as_percent_of_the_mean_size": 24.8, "mean_absolute_difference_in_changes_between_members_as_percent_of_their_mean_size": 41.9}, "rev-vdW-DF2 against HSE06": {"on_each_member's_sign": {"agree": 8, "disagree": 0, "too_close_to_tell": 1}, "on_each_pair's_order": {"agree": 11, "disagree": 0, "too_close_to_tell": 25}, "mean_difference": 0.0578, "mean_absolute_difference_as_percent_of_the_mean_size": 51.9, "mean_absolute_difference_in_changes_between_members_as_percent_of_their_mean_size": 80.6}}}]}